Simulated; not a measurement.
{"formula": "TiCoIrGa", "space_group": "F-43m", "property": "optical response and colour of a metal", "method": {"name": "r²SCAN", "program": "dft", "known_error": "In our tests on 21 metals, its reflectance near 633 nm missed the measured one by 4 percentage points in the median, but by 19 to 28 in copper, TiN and AuAl₂, and in an earlier test by 38 in VN."}, "notes": ["The spectrum is that of independent particles, without local fields or spin–orbit coupling. The free electrons' damping isn't calculated, but taken as 0.1 eV. The transitions between bands are smeared by 0.1 eV, and their lifetimes, which would smooth peaks and dips, are left out.", "A reflectance is a flat surface's at normal incidence, and the colour is that of its mirror reflection in daylight. They and ε are means over polarisations. The film is free-standing and has that mean ε, and the sunlight is AM1.5G. The sphere is far smaller than the wavelength, and a value for a range is a mean over photon energy.", "These are the figures of the magnetic order that is given, and can change much with that order. The plasma energy and colour can be far off if the moments are false. Its magnetic order, with its orbitals, has less symmetry than the structure, and so adds to any difference between polarisations. Domains, or warmth, would average that part out.", "The lowest plasmon is taken as the first energy at which ε₁ rises through zero with an ε₂ under 2, or under 5 if that zero is sharp. The strongest peak of energy loss can lie far higher. Over 8 eV ε₁ often grazes zero, so the plasmon can be many eV wide, and another zero could have counted. Its energy hasn't been tested against measurement.", "The remaining notes are on the crystal's structure and ground state.", "r²SCAN can give a metal moments that are too large, or that the real one lacks, and can choose the wrong order."], "structure": {"cell": {"a": 6.001}, "sites": [["Ti", "4a", 0, 0, 0], ["Co", "4c", 0.25, 0.25, 0.25], ["Ir", "4d", 0.75, 0.75, 0.75], ["Ga", "4b", 0.5, 0.5, 0.5]], "relaxed_in": "r²SCAN", "starting_structure": "a calculated one from the Open Quantum Materials Database"}, "values": {"unscreened_plasma_energy_of_free_electrons_eV": 3.14, "lowest_plasmon_eV": 16.31, "interband_onset_eV": null, "reflectance_percent": {"450 nm": 52, "550 nm": 47, "633 nm": 44, "650 nm": 44}, "permittivity_at_633_nm": {"ε1": 15, "ε2": 14}, "interband_ε2": {"0.5 eV": 33, "0.75 eV": 25, "1 eV": 12, "1.25 eV": 11, "1.5 eV": 15, "2 eV": 14, "3 eV": 28, "5 eV": 12}, "colour_CIELAB": {"L*": 74, "a*": -2, "b*": -6, "C*": 6}, "sunlight_absorbed_by_an_opaque_piece_percent": 52, "daylight_through_a_10_nm_film_percent": 23, "width_of_hyperbolic_range_eV": null, "absorption_of_a_small_sphere_in_water_um2_per_um3": {"400 to 700 nm": 6.5, "700 to 1350 nm": 4.4}, "mean_interband_ε2_from_800_to_2500_nm": 18}, "ground_state": {"method": "r²SCAN", "program": "dft", "energy_above_hull_meV_per_atom": 0, "magnetic_order": "antiferromagnetic"}, "notes_on_the_results": {"notes": ["The free electrons' plasma energy is 3.14 eV (3.2 along a, 3.2 along b and 3.1 along c). The mean ε₁ first rises through zero at 0.90 eV, but with an ε₂ of 19 that is too damped to count as a plasmon. The lowest zero that is sharp, or has little loss, is the plasmon at 16.31 eV.", "Up to 8 eV, the mean ε₂ of the transitions between bands has a local peak of 29 at 3.1 eV. It is already over 1 at 0.3 eV, the lowest energy that is looked at, so no onset is given. A clear window, in which it stays under 1 just above the plasmon, is looked for only where the plasmon lies under 5 eV.", "Between 0.5 and 5 eV, a small sphere of it in water absorbs with its most prominent peak at 1.00 eV, where its cross-section for each volume is 6.4 μm² per μm³ and ε is 3.0 + 13i. By 5 eV that cross-section has risen further, to 42. The sphere's plasmon needs ε₁ near −3.5 and a small ε₂.", "From 3.31 eV to 3.48 eV, ε₁ is negative for one polarisation and positive for another, and that is the widest of several such stretches. But to count as hyperbolic it has to be larger in size than ε₂ in both, and no such range is 0.05 eV wide. Within that stretch it comes nearest at 3.40 eV, where ε is −0.68 + 23i along c and 1.7 + 22i along b.", "The order of its spins splits polarisations that the structure makes alike, so its contrast between polarisations and any hyperbolic range may owe something to that order, and aren't given as values."]}, "run_times": {"this_property": ["r²SCAN single point with independent-particle optics (8 atoms, 768 k-points, 384-point k-mesh for the optics, 125 bands, k·p interpolation between the k-points, spin-polarised): 2.3 min on 4 vCPUs (AMD EPYC)."]}}